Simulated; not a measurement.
{"formula": "SrIn2Se4", "space_group": "Fddd", "property": "point defect", "of": {"defect": "Se on In's site", "site": ["In", "32h", 0.0883, 0.0001, 0.9458]}, "method": {"name": "r²SCAN+rVV10 supercell at one k-point, searched from several starting structures in PBEsol, corrected for its size, and set against HSE06's band edges", "program": "VASP 6.6.1, with our DFT code for the band edges and the permittivity, and pydefect 0.10.1 for the correction", "known_error": "This sort of defect wasn't checked systematically, but donors' levels deeper than 0.1 eV were 0.4 eV from measured ones on average, and anion vacancies' 0.6 eV; formation energies were 0.5 eV off for Schottky and Frenkel pairs, nearly all in halides, and a like calculation of neutral oxygen vacancies was 0.8 eV off."}, "notes": ["Charges from +3 to −3 were calculated, in a supercell of 56 atoms whose images lie 12.9 Å apart. There, at one mean-value k-point, away from Γ, VASP relaxed 29 defect structures with PBEsol, and then, with r²SCAN+rVV10, the best at each charge that the defect held. A relaxation stops, often at its first step in the second functional, once it is predicted to gain under 4 meV more in the first or 8 meV in the second, and that gain is counted. One that runs out of steps may have up to 50 meV left. The size correction (after Kumagai and Oba) uses a static permittivity of 8.7 to 11.7 by axis. Of two sites it is on the one that is lowest at a charge of +3, by 0.05 eV in PBEsol. Its other charges were started only there, and on another site its levels may differ.", "The remaining notes are on the crystal's structure and ground state.", "The gap in r²SCAN+rVV10 is typically 20 to 30% too narrow, by our tests."], "caution": "Some of these results are doubtful; see the notes after them.", "values": {"host_band_gap_eV": 2.55, "stable_charges": [3, 1, 0, -1, -3], "further_charges_may_be_stable": true, "transition_levels": [{"charges": "+3/+1", "above_valence_band_eV": 0.11, "below_conduction_band_eV": 2.44}, {"charges": "+1/0", "above_valence_band_eV": 1.01, "below_conduction_band_eV": 1.54}, {"charges": "0/-1", "above_valence_band_eV": 1.15, "below_conduction_band_eV": 1.4}, {"charges": "-1/-3", "above_valence_band_eV": 2.19, "below_conduction_band_eV": 0.36}], "formation_energy_with_fermi_level_at_valence_band_top_eV": {"+3": 0.21, "+2": 0.34, "+1": 0.44, "0": 1.45, "-1": 2.6, "-2": 4.89, "-3": 6.99}, "formation_energy_with_fermi_level_in_mid_gap_eV": 1.33, "growth_for_these_energies": {"favours_the_defect": "most", "chemical_potentials_from_elements_at_0_K_eV": {"Se": 0.0, "In": -1.83}, "in_equilibrium_with": ["elemental Se", "solid SrSe from the Materials Project"]}, "opposite_growth": {"chemical_potentials_from_elements_at_0_K_eV": {"Se": -1.05, "In": -0.26}, "in_equilibrium_with": ["solid SrSe from the Materials Project", "solid InSe from the Materials Project"], "adds_to_formation_energy_eV": 2.62}, "unpaired_electrons": {"+3": 0, "+1": 0, "0": 1, "-1": 0, "-3": 0}, "capture_of_a_carrier": {"charge_before": 0, "captures": "electron", "zero_phonon_line_eV": 1.4, "relaxation_energy_eV": 0.85, "mean_phonon_energy_meV": 15, "huang_rhys_factor": 55.3, "classical_barrier_to_nonradiative_capture_eV": 0.09, "emission_peak_if_radiative_eV": 0.55, "emission_width_at_300_K_eV": 0.5}}, "structure": {"origin_choice": 2, "cell": {"a": 13.551, "b": 21.907, "c": 21.977}, "sites": [["Sr", "8a", 0.125, 0.125, 0.125], ["Sr", "8b", 0.125, 0.125, 0.625], ["Sr", "16f", 0.125, 0.3722, 0.125], ["In", "32h", 0.0883, 0.0001, 0.9458], ["In", "32h", 0.1248, 0.2506, 0.4888], ["Se", "32h", 0.0014, 0.0901, 0.4999], ["Se", "32h", 0.0012, 0.3409, 0.2498], ["Se", "32h", 0.0094, 0.0014, 0.1577], ["Se", "32h", 0.0178, 0.2514, 0.5889]], "relaxed_in": "r²SCAN+rVV10", "starting_structure": "a calculated one from the Materials Project"}, "ground_state": {"method": "r²SCAN+rVV10", "program": "our DFT code", "energy_above_hull_meV_per_atom": 0, "magnetic_order": "none"}, "notes_on_the_results": {"notes": ["Aligned by the mean electrostatic potential, HSE06's valence-band top lies 0.26 eV below r²SCAN+rVV10's, and its conduction-band bottom 0.16 eV above r²SCAN+rVV10's, whose gap is 2.13 eV with the supercell's settings. Unless it is said below, a deep level stays put while those edges move, so its depth changes by that edge's shift.", "The level (+3/+1) takes more than one electron at once, but there the charge +2 lies 0.02 eV higher, so near that a negative U isn't shown. The level (−1/−3) takes more than one electron at once, but there the charge −2 lies 0.10 eV higher, so near that a negative U isn't shown.", "At a charge of +3, it has 3 Se at 2.39 to 2.42 Å, where In had 4 Se at 2.55 to 2.63 Å (of which 1 Se is now 3.36 Å away), and one Se atom has moved 0.9 Å away from the defect's site, and two Se have formed a bond of 2.41 Å. At a charge of +1, it has 4 Se at 2.41 to 2.64 Å, where In had 4 Se at 2.55 to 2.63 Å. At a charge of 0, with one unpaired electron and 87% of the atoms' spin on two Se, it has 4 Se at 2.54 to 2.96 Å, where In had 4 Se at 2.55 to 2.63 Å, and lies 0.4 Å off the site. At a charge of −1, it has 3 Se at 2.52 to 2.69 Å, where In had 4 Se at 2.55 to 2.63 Å (of which 1 Se is now 3.60 Å away), and lies 0.5 Å off the site. At a charge of −3, it has 2 Se at 2.47 to 2.85 Å, where In had 4 Se at 2.55 to 2.63 Å (of which 2 Se are now 3.68 to 3.97 Å away), and lies 1.5 Å off the site.", "At a charge of 0 the defect can capture an electron from the conduction-band bottom, which frees 1.40 eV. The atoms then move, by 8.5 amu^½ Å in mass-weighted distance, and give 0.85 eV to phonons, so the emission peaks at 0.55 eV. Of that relaxation, 0.12 eV is the correction for the cell's size, mostly for the ions' polarisation beyond it. The motion and its forces are only those within the cell. By the forces that set off that motion, the phonons' mean energy is 15 meV, and so the Huang–Rhys factor is 55. That makes the band 0.27 eV wide at half its height in the cold, and 0.50 eV at 300 K. The two states' parabolas cross 0.09 eV up, which is the classical barrier to capture without light. Any error in HSE06's gap passes into these energies. Stiff modes rule the phonons' mean energy, so the Huang–Rhys factor is a lower bound. In our tests in GaN, this method's emission peaks were 0.15 to 0.9 eV too low.", "That near the valence-band top, and at so high a charge, (+3/+1) may not lie in the gap at all, given the error of the correction for the cell's size.", "With the Fermi level less than 0.22 eV below the conduction-band bottom its energy is below zero, so it would form until it had pushed the Fermi level back.", "The level (+3/+1) lies inside r²SCAN's own valence band, and would leave the gap if it moved with that edge to HSE06's. The charge 0 is stable by only 0.07 eV, which is within this method's error, so it may not be stable at all. Only the nearest neighbours are listed, so longer bonds may be left out. HSE06 often makes so wide a gap too narrow, by a few tenths of an eV or, in the widest, by over 2 eV, so levels may lie further from one edge or both than is given, and one just inside the true gap may be missed. The edges' error also passes into the formation energies of charged states, and of those with a shallow or localised carrier."]}, "run_times": {"this_property": ["Our DFT code, r²SCAN single point, 2 runs (56 atoms): 53 s (2×2×2 k-mesh) and 74 s (3×3×3 k-mesh) on 4 vCPUs (Intel Xeon 6975P-C).", "Our DFT code, r²SCAN single point with band energies, 3 runs (56 atoms): from 82 s (3×3×3 k-mesh, bands at 4 k-points) to 6.0 min (2×2×2 k-mesh, bands at 12 k-points) on 4 vCPUs, summing to 11 min.", "Our DFT code, HSE06 single point with band energies (56 atoms, 4 k-points, bands at 2 k-points): 10 min on 32 vCPUs (AMD EPYC).", "Our DFT code, r²SCAN DFPT Γ-point phonons, permittivity and Born charges with their ground state (56 atoms, 16 k-points, further k-points of its own for the field's response): 14 min on 16 vCPUs (AMD EPYC).", "pydefect, finite-size charge corrections, 34 runs: 2 s each on 4 vCPUs, summing to 68 s.", "Its runs, timed or not, include those on the perfect crystal, and any on an element, but not those behind its hull of competing phases."]}}